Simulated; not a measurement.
{"film": "amorphous Ge₂As₃Se₅", "guest": "Cd", "charge": "0", "method": "Plane-wave PAW DFT in our DFT code, at Γ, in fixed periodic cells with one added atom of the guest. Many starts were proposed by a learned potential, and r²SCAN found every structure here, with a cutoff of 330 eV, coarse grids and a held total spin. Energies are single points at those structures, with a free spin and the program's search for lower electronic states, in r²SCAN, r²SCAN+rVV10 and PBEsol at 570 eV, and in HSE06 and DD-PBE0 at 510 eV. (The cutoffs are smooth, and the program's warnings quote their upper ends, 10% higher.) Another method may prefer another site, spin or path than r²SCAN's. DD-PBE0 is PBE0 with 1/ε∞ of exact exchange, here 0.14. A full shell with a wide gap was tested for a magnetic state only in r²SCAN. There is no spin–orbit coupling, and no thermal or zero-point term. A cell's highest filled and lowest empty Kohn–Sham levels are given where they lie at the guest, shifted for its images, which can put them outside the gap.", "cells": "The film is modelled by 6 periodic cells, with no surface, which were chosen from 10 for a low energy and a wide gap. First a learned NEP potential quenched them from the melt at a median rate of about 0.5 K/ps under 0.3 GPa, and the learned PET-MAD-S 1.6 annealed those. r²SCAN, in an earlier build of our DFT code, then aged each by keeping whichever of over 100 local disturbances lowered it, and r²SCAN+rVV10 relaxed it to zero stress. This record uses 2 of them.", "check_against_measurements": "This film and charge haven't been checked. In the method's main check, which it missed, singly charged ions' barriers in SiO₂ and As₂Se₃ were about a quarter too low. Six looser comparisons were from 56% too low to 31% too high, and four disputed or doubtful measurements were missed by factors of 2 to 9.", "known_errors": "Cells' barriers scatter by a median 21% of their mean. A missed chain leaves a barrier too high, and a missed site too low. Searched twice as hard from another seed, 11 barriers under 2.8 eV moved by a mean of 7% (37% at worst). Higher ones are usually too high: 11 moved by a mean of 12% (39% at worst), mostly downwards. The RPA, at r²SCAN's structures, differed from 113 full shells' barriers by a mean of 4%, and VASP's r²SCAN from 14 barriers by 1%. In cells four times as large, 9 barriers at charge +1 moved by a mean of 1.4%, and 3 other saddles weren't found again. Real films have rarer and deeper traps, and other defects, than a few small cells do.", "film_alone": {"atoms_in_a_cell": {"As": 30, "Ge": 20, "Se": 50}, "density_g_per_cm3": 4.48, "r²SCAN_permittivity_at_Γ_as_a_median_of_three_cells": {"static": 9.21, "optical": 6.99}, "gap_at_Γ_eV": {"r²SCAN": 1.32, "r²SCAN+rVV10": 1.31, "PBEsol": 1.06, "HSE06": 1.78, "DD-PBE0": 1.85}, "flaws_summed_over_these_cells": {"As with 4 bonds": 1, "Ge with 3 bonds": 2, "Ge with 2 bonds": 2, "Se with 3 bonds": 3, "Se with 1 bonds": 2}}, "definitions": "A cell's barrier is the highest top on the lowest chain of hops found that takes the guest from its lowest site to a site at least 10 Å away, and counts from the lowest site. The search, in r²SCAN, pulled the guest from the low sites in many directions, ran elastic bands between some of them, converged the saddles that mattered, and relaxed to both sides of each. The other methods were run only at the first site and r²SCAN's one or two highest tops, so they can miss their own highest. It's that atom's own barrier, with no field and no other defect. The charge is the whole cell's, and the barrier has no correction for its images. The film's strain energy is that of its atoms as they stand, with the guest taken away, over the untouched film. Its lasting change compares the last site with the first, each emptied and relaxed. Two of the film's atoms count as bonded up to 0.33 Å over their covalent radii's sum, unless both are Si, Ge, B or P and they share two or more N, O or C neighbours. A bond is listed as broken or made only if their distance also changes by over 0.5 Å, and a metal's contacts with metals, Si or Ge aren't listed.", "this_charge's_mean_energy_over_the_stablest_at_mid-gap_eV": {"r²SCAN": 0.0, "HSE06": 0.0}, "mean_barrier_eV": {"r²SCAN": 1.16, "r²SCAN+rVV10": 1.13, "PBEsol": 0.79, "HSE06": 1.22, "DD-PBE0": 1.11}, "methods_spread_percent_of_r²SCAN's": 37, "methods_agree_on_the_cells'_order": true, "rates": {"about": "log₁₀ of the rate a second of such a move, from each method's mean barrier, with an assumed prefactor of 10¹³ a second, no field, and the film and the charge unchanged. An error of 0.2 eV is 1.5 powers of ten at 400 °C.", "100 °C": {"r²SCAN": -2.7, "r²SCAN+rVV10": -2.3, "PBEsol": 2.3, "HSE06": -3.5, "DD-PBE0": -2.0, "r²SCAN's_slowest_and_fastest_cells": [-2.9, -2.4]}, "400 °C": {"r²SCAN": 4.3, "r²SCAN+rVV10": 4.5, "PBEsol": 7.1, "HSE06": 3.9, "DD-PBE0": 4.7, "r²SCAN's_slowest_and_fastest_cells": [4.2, 4.5]}}, "by_cell": {"cell 1": {"search": "4 paths that a learned potential proposed, 139 pulls (35 of them drawing together atoms of the film that had lost a bond) and 9 bands met 129 sites and 22 converged saddles, in 13,384 force calls, of which the last 4,129 gained little or nothing.", "barrier_eV": {"r²SCAN": 1.14, "r²SCAN+rVV10": 1.1, "PBEsol": 0.72, "HSE06": 1.19, "DD-PBE0": 1.07}, "r²SCAN": {"lowest_site": {"film's_bonds_changed": {"broken": {"As–Se": 1}}, "neighbours_Å": "As 2.59, Se 2.66, Se 2.69, Se 2.79", "guest's_Bader_charge_e": 0.69, "cell's_moment_μB": 0, "film's_strain_energy_eV": 1.57, "atoms_within_3.6_Å_of_the_guest_xyz": "As -1.09 -1.23 -2.00; Se 1.77 -1.86 0.71; Se 1.23 2.33 -0.55; Se -0.75 -0.01 2.69"}, "highest_top": {"distance_from_the_lowest_site_Å": 2.8, "film's_bonds_changed_since_then": {"broken": {"As–As": 1, "Ge–Se": 1}, "made": {"As–Se": 2, "Ge–Se": 2}}, "neighbours_Å": "Se 2.64, Se 2.65, Se 2.79, Se 2.81, As 3.16", "guest's_Bader_charge_e": 0.82, "cell's_moment_μB": 0, "film's_strain_energy_eV": 2.24, "atoms_within_3.6_Å_of_the_guest_xyz": "Se -2.03 1.30 1.07; Se 0.97 0.73 -2.35; Se 1.67 0.20 2.23; Se -0.72 -2.39 1.29; As 1.94 -1.80 -1.72"}, "hops": [{"top_eV": 1.14, "neighbours_at_the_top_Å": "Se 2.64, Se 2.65, Se 2.79, Se 2.81, As 3.16", "next_site_eV": 0.36, "neighbours_there_Å": "Se 2.53, Se 2.59, Se 2.73, Se 2.82", "guest_moves_Å": 2.7, "film's_largest_move_Å": 1.3, "lesser_sites_passed": 3}, {"top_eV": 1.1, "neighbours_at_the_top_Å": "Se 2.60, Se 2.76, Se 2.76, Se 2.85, Se 3.05, Ge 3.18", "next_site_eV": 0.9, "neighbours_there_Å": "Se 2.61, Se 2.65, Se 2.73, Se 2.76, Ge 3.20, As 3.23", "guest_moves_Å": 4.3, "film's_largest_move_Å": 1.1, "lesser_sites_passed": 3}, {"top_eV": 1.08, "neighbours_at_the_top_Å": "Se 2.68, Se 2.71, Se 2.75, Se 2.85, Se 3.21", "next_site_eV": 0.78, "neighbours_there_Å": "Se 2.74, Se 2.75, Se 2.77, Se 2.95, Se 3.07", "guest_moves_Å": 2.9, "film's_largest_move_Å": 1.1, "lesser_sites_passed": 1}, {"top_eV": 0.99, "neighbours_at_the_top_Å": "Se 2.74, Se 2.75, Se 2.78, Se 2.88, Se 3.12", "next_site_eV": 0.61, "neighbours_there_Å": "Se 2.74, Se 2.80, Se 2.88, Se 2.89, Se 3.07", "guest_moves_Å": 0.4, "film's_largest_move_Å": 1.0}, {"top_eV": 0.94, "neighbours_at_the_top_Å": "Se 2.55, Se 2.62, As 3.05, Se 3.08", "next_site_eV": 0.9, "neighbours_there_Å": "Se 2.59, Se 2.65, Se 2.77, As 2.80", "guest_moves_Å": 2.1, "film's_largest_move_Å": 0.5}], "film's_bonds_changed_at_the_end": {"broken": {"Ge–Se": 1}, "made": {"As–Se": 2}}, "lasting_change_in_the_film_eV": -0.06}}, "cell 2": {"search": "7 paths that a learned potential proposed, 226 pulls (49 of them drawing together atoms of the film that had lost a bond) and 14 bands met 164 sites and 41 converged saddles, in 21,175 force calls, of which the last 4,016 gained little or nothing.", "barrier_eV": {"r²SCAN": 1.18, "r²SCAN+rVV10": 1.16, "PBEsol": 0.86, "HSE06": 1.25, "DD-PBE0": 1.14}, "r²SCAN": {"lowest_site": {"film's_bonds_changed": {"broken": {"As–As": 1, "As–Se": 2, "Ge–Se": 1, "Se–Se": 1}, "made": {"As–As": 1, "As–Se": 2, "Ge–Se": 1}}, "neighbours_Å": "Se 2.65, Se 2.65, Se 2.90, Se 2.94, Se 2.99", "guest's_Bader_charge_e": 0.84, "cell's_moment_μB": 0, "film's_strain_energy_eV": 1.94, "atoms_within_3.6_Å_of_the_guest_xyz": "Se -1.12 2.26 -0.82; Se 2.05 -0.85 -1.45; Se -2.28 -0.94 -1.53; Se -0.17 -2.42 1.66; Se 2.04 0.16 2.19; Ge 3.38 0.05 0.20; As -1.59 1.09 -2.84"}, "highest_top": {"distance_from_the_lowest_site_Å": 4.6, "film's_bonds_changed_since_then": {"broken": {"As–Se": 1}, "made": {"As–Se": 1}}, "neighbours_Å": "As 2.67, Se 2.79, As 2.87, As 2.97", "guest's_Bader_charge_e": 0.61, "cell's_moment_μB": 0, "film's_strain_energy_eV": 1.2, "atoms_within_3.6_Å_of_the_guest_xyz": "As -1.90 0.17 1.86; Se -0.17 -2.77 -0.37; As 0.91 0.48 -2.68; As -0.62 2.88 0.37; Se -3.29 -0.63 -0.99; Se 3.13 -1.51 -0.60"}, "hops": [{"top_eV": 0.25, "neighbours_at_the_top_Å": "Se 2.53, Se 2.54", "next_site_eV": 0.12, "neighbours_there_Å": "Se 2.62, Se 2.63, As 2.76, Se 2.88", "guest_moves_Å": 2.5, "film's_largest_move_Å": 0.3}, {"top_eV": 0.59, "neighbours_at_the_top_Å": "Se 2.55, As 2.74, As 2.78, Se 2.84", "next_site_eV": 0.31, "neighbours_there_Å": "Se 2.57, As 2.65, As 2.88", "guest_moves_Å": 1.5, "film's_largest_move_Å": 1.3}, {"top_eV": 1.18, "neighbours_at_the_top_Å": "As 2.67, Se 2.79, As 2.87, As 2.97", "next_site_eV": 0.78, "neighbours_there_Å": "Se 2.65, As 2.68, As 2.77, Se 2.83", "guest_moves_Å": 3.6, "film's_largest_move_Å": 1.6}, {"top_eV": 1.15, "neighbours_at_the_top_Å": "Se 2.62, As 2.72, As 2.83, Se 3.15, Se 3.17", "next_site_eV": 0.55, "neighbours_there_Å": "Se 2.61, Se 2.65, Se 2.74, As 2.94, As 2.99, As 3.15", "guest_moves_Å": 2.2, "film's_largest_move_Å": 1.4}, {"top_eV": 1.03, "neighbours_at_the_top_Å": "Se 2.52, As 2.62, Se 2.66", "next_site_eV": 0.44, "neighbours_there_Å": "Se 2.56, Se 2.58, Se 2.72, Ge 3.00, Se 3.21", "guest_moves_Å": 4.4, "film's_largest_move_Å": 1.7, "lesser_sites_passed": 2}], "film's_bonds_changed_at_the_end": {"broken": {"As–Se": 3, "Ge–Se": 3}, "made": {"As–Se": 4, "Ge–Se": 3}}, "lasting_change_in_the_film_eV": 0.56}}}, "doubts": ["Some of these results are doubtful; see the notes after them."], "notes_on_the_results": {"doubts": ["At the lowest site in cell 1, the guest binds to or undoes a flaw of the cell's own (Ge with 2 bonds), which may hold some of the charge, and may be rarer in a real film.", "In the single step over the highest top in cell 1, one of the film's atoms moves 1.2 Å, and the guest only 0.4 Å. That may be what frees the guest, or a lower chain may avoid it.", "At the lowest site in cell 2, the guest binds to or undoes a flaw of the cell's own (Se with 1 bonds, Se with 3 bonds), which may hold some of the charge, and may be rarer in a real film.", "In cell 2 the guest leaves the film damaged, so a lower way probably exists, which may be a collective one."]}, "run_times": ["further relaxations at one charge, in r²SCAN at the searches' cutoff, in our DFT code, 2 runs (101 atoms): 160 to 178 s each on one H100.", "a stretch of the search for hops, in r²SCAN at the searches' cutoff, in our DFT code, 4 runs (101 atoms): 433 to 1,711 s each on one H100.", "searches for saddles and their ends with a learned potential, and not DFT, 4 runs (101 atoms): 355 to 463 s each on one shared H100.", "saddles from proposed paths, in r²SCAN at the searches' cutoff, in our DFT code, 2 runs (101 atoms): 284 to 350 s each on one H100.", "single points in r²SCAN, with the search for lower states, in our DFT code, 8 runs (100 to 101 atoms): 339 to 2,154 s each on 8 vCPUs (AMD EPYC 9755).", "single points in r²SCAN, then r²SCAN+rVV10, then PBEsol, with the search for lower states, in our DFT code, 6 runs (101 atoms): 483 to 560 s each on 8 vCPUs (AMD EPYC 9755).", "single points in HSE06, then DD-PBE0, with the search for lower states, in our DFT code, 6 runs (101 atoms): 46 to 57 s each on one H100.", "relaxations of the film with the guest taken out, in r²SCAN at the searches' cutoff, in our DFT code, 2 runs (100 atoms): 1,019 to 1,555 s each on 4 vCPUs (AMD EPYC 9755)."]}